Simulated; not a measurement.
{"material": "amorphous SiO₂/largely crystalline HfO₂ with an oxide layer of 75% Ho and 25% Ti", "family": "dipole layers between amorphous silica and largely crystalline hafnia", "design": {"dopant": "Ti", "codopant": "Ho", "share": 75}, "added_cations_1e14_per_cm2": {"Ho": 5.44, "Ti": 1.81}, "method": "Learned potentials made this structure. NEP89 quenched the two films, and PET-MAD relaxed them, and then, with every mass set to 25 u, melted the middle of the stack at 5000 K, held it at 3200 K for 4.5 ps, cooled it to 1400 K in 9 ps and then to 100 K, and relaxed it. r²SCAN in our DFT code at 500 eV (PAW, Γ point, dipole correction) then relaxed it for up to 12 steps, towards 0.12 eV/Å. Atoms tagged 0 stayed where the potentials put them, and those tagged 2 moved as one body. The undoped stacks' and crystalline oxides' values were calculated beforehand in our DFT code, with the same PAW files. A threshold shift is the vacuum step of a blank, which is the same stack with a layer of HfO₂, less this stack's. The learned potential is poor for open 4f shells, so it melted Y in place of Ho, and only the DFT relaxation tells the two apart. There Ho is trivalent, with its 4f electrons held in the core, so their levels are left out of the gap.", "check_against_measurements": "This method missed its check: for six elements, differences between mean shifts were 0.32 V off, where 0.25 was allowed and predicting no change gives 0.44. That supports a large change's direction, and not its size. The other quantities are unchecked. No measured shift was compared for Ho. Measured with Ti alone, in other stacks: about +0.25 V for 1 nm of its oxide (Maeng et al., Applied Physics Letters 96, 082905, 2010).", "limits": "There is no silicon channel, gate metal or fixed charge, and the layer was put at the interface by hand. The potentials have no explicit long-range electrostatics. PET-MAD's energies favour large dipoles more than r²SCAN's do, so it probably exaggerates differences between layers. The slab's free faces can set its gap. The melt's height is fixed by an assumed volume for each oxide, which the added thickness mostly repeats.", "note": "This is one small glass. Its step scatters from glass to glass by 0.6 to 1.2 V, depending on the layer, so only the mean of many is a prediction. A state's shares are as our DFT code divides it among the atoms, and another division would give other shares.", "caution": "Some of these results are doubtful; see the notes after them.", "zero_of_the_shifts": "The blank only adds HfO₂ to HfO₂, which should shift nothing, yet its vacuum step lies 0.26 ± 0.05 V from that of the stack with no layer, for an unknown cause. So the zero of these shifts is unsure by about that much, and those from the blank were mostly more negative than the measured ones. This layer's mean shift is negative from the blank and positive from the stack with no layer, so the calculation doesn't show which way it moves a threshold.", "threshold_shift_of_all_cells_V": {"mean": -0.199, "standard_error": 0.074, "cells": 127, "mean_from_the_stack_with_no_layer": 0.061}, "r2SCAN": {"vacuum_step_hafnia_less_silica_eV": -1.09, "slab_gap_eV": 3.279, "highest_filled_state_shares": {"O": 0.95, "Si": 0.0, "Hf": 0.05, "Ho": 0.0, "Ti": 0.0}, "lowest_empty_state_shares": {"O": 0.2, "Si": 0.01, "Hf": 0.02, "Ho": 0.02, "Ti": 0.75}, "threshold_shift_V": -0.913, "largest_force_left_eV_per_angstrom": 0.096, "dopants": {"Ho": {"effective_coordination_number": 5.63, "oxygen_bond_angstrom": 2.27, "share_of_its_oxygens_on_Si": 0.46, "share_of_its_oxygens_on_Hf": 0.61}, "Ti": {"effective_coordination_number": 4.74, "oxygen_bond_angstrom": 1.909, "share_of_its_oxygens_on_Si": 0.27, "share_of_its_oxygens_on_Hf": 0.45}}, "Si_O_Si_bridges": 41, "oxygens_on_one_Si": 15, "O_O_bonds": 0}, "structure_from_the_learned_potentials": {"cell_angstrom": [10.5, 10.5, 30.0], "elements": "O O Si O Si Si Si O O O O Si O O O O O O O Si O Si O Si O Si Si O O Si O Si O O O O O Si O O Si O Si Si O O Si O O O O Si Si O O O Si O Si O O O O O O O O Si O Si Si O Hf O O Hf O Hf O O Hf O Hf O O O O O Hf Hf O O Hf O O O O Hf O O Hf O O O O O O O Hf Hf O O O O Hf O Hf O Hf Hf O O Hf Hf Hf O O Hf O O Hf O Hf O O O O Hf O Hf O O O O O Ho O Ti Ti Ho O Ho O O O Ho Ho Ho O O O O O O O", "tags": "011100011011011010010101011011011011110001000101111110110001100010011101221111111222212112211211212112111122122121222221122211212222211122112121111111111111111111111", "positions_angstrom": [[1.367, 3.552, 9.299], [1.079, 5.779, 13.543], [6.827, 4.96, 9.853], [4.814, 6.69, 13.454], [2.68, 0.043, 7.504], [1.785, 3.06, 7.803], [7.221, 2.867, 6.188], [10.198, 8.969, 14.174], [9.133, 9.684, 11.353], [1.906, 1.447, 7.736], [6.547, 10.451, 11.644], [2.91, 8.805, 12.327], [5.672, 4.278, 8.891], [1.324, 0.44, 15.055], [6.835, 5.073, 13.486], [3.459, 10.0, 8.85], [4.406, 4.38, 12.447], [0.466, 3.497, 6.878], [2.461, 7.602, 8.829], [5.374, 2.387, 19.303], [6.526, 1.433, 5.786], [1.167, 9.343, 14.802], [8.234, 2.994, 7.54], [7.842, 10.4, 10.64], [9.153, 5.465, 6.81], [5.601, 5.549, 12.554], [8.556, 2.707, 11.257], [6.089, 9.77, 7.02], [8.332, 1.401, 10.353], [5.332, 0.397, 12.596], [8.081, 5.749, 9.128], [0.151, 9.083, 11.177], [10.116, 3.096, 11.262], [5.876, 3.805, 6.4], [7.172, 2.798, 15.365], [10.484, 7.533, 11.69], [6.067, 5.862, 11.014], [1.044, 3.711, 10.841], [10.291, 7.312, 8.123], [7.688, 7.738, 7.598], [4.943, 3.433, 7.711], [0.552, 2.744, 16.316], [8.811, 6.591, 7.931], [9.366, 3.856, 6.658], [3.839, 0.305, 6.356], [3.873, 8.789, 10.952], [5.399, 0.698, 6.753], [2.218, 3.042, 11.722], [8.082, 2.436, 12.785], [6.032, 1.138, 13.929], [1.508, 9.664, 11.912], [1.144, 6.456, 12.067], [7.565, 1.783, 14.136], [5.242, 8.067, 8.81], [7.574, 3.819, 10.692], [1.013, 5.304, 10.979], [3.756, 8.474, 9.382], [8.5, 3.417, 5.268], [6.584, 8.789, 8.188], [4.406, 1.635, 12.058], [2.929, 1.338, 16.912], [1.533, 9.385, 7.207], [3.312, 3.668, 7.501], [7.314, 9.8, 9.237], [2.448, 8.684, 14.01], [0.505, 9.265, 9.6], [5.182, 1.82, 7.943], [1.382, 1.326, 16.429], [8.671, 0.816, 14.76], [3.579, 2.948, 12.568], [1.046, 8.33, 8.386], [6.873, 8.981, 14.308], [8.417, 9.603, 23.198], [4.919, 0.538, 24.725], [6.846, 4.573, 17.454], [0.422, 10.475, 19.453], [1.21, 9.214, 21.076], [7.269, 4.911, 15.444], [10.16, 8.567, 19.038], [4.944, 9.191, 21.14], [10.484, 3.345, 20.346], [10.165, 5.471, 22.916], [1.413, 4.352, 23.202], [3.167, 0.215, 22.913], [3.166, 5.462, 22.907], [9.516, 5.925, 18.258], [10.167, 0.22, 22.905], [9.202, 4.871, 15.706], [5.184, 5.906, 17.337], [6.667, 6.938, 24.298], [1.415, 0.537, 24.726], [6.301, 6.826, 15.921], [5.084, 8.294, 14.915], [1.413, 2.979, 24.676], [6.934, 2.513, 19.701], [9.326, 3.378, 18.442], [4.912, 2.98, 24.68], [8.027, 4.961, 19.152], [3.165, 2.936, 22.72], [2.409, 10.002, 19.026], [4.166, 10.408, 18.064], [8.414, 5.79, 24.732], [4.068, 8.332, 18.606], [1.431, 4.47, 21.152], [3.434, 5.565, 18.236], [8.688, 7.693, 15.906], [10.166, 8.193, 22.719], [6.666, 8.192, 22.715], [6.282, 7.707, 20.599], [10.167, 6.941, 24.304], [4.916, 5.789, 24.721], [4.408, 6.614, 20.704], [10.167, 2.944, 22.718], [8.344, 6.962, 20.478], [3.167, 6.935, 24.294], [3.166, 8.188, 22.711], [10.168, 1.687, 24.3], [6.668, 0.219, 22.908], [6.667, 1.685, 24.303], [7.253, 0.379, 20.215], [8.871, 0.676, 19.141], [8.418, 0.537, 24.726], [1.416, 9.602, 23.197], [3.167, 1.685, 24.304], [3.079, 5.094, 20.096], [6.504, 6.508, 18.896], [8.416, 8.232, 24.671], [3.151, 8.45, 20.51], [4.916, 8.23, 24.669], [8.418, 2.979, 24.673], [4.916, 4.347, 23.201], [6.667, 5.466, 22.91], [8.417, 4.354, 23.203], [5.062, 0.833, 19.808], [3.777, 7.005, 16.034], [8.749, 4.287, 20.929], [1.419, 8.231, 24.67], [4.918, 9.601, 23.197], [4.74, 9.79, 16.251], [10.284, 7.551, 20.713], [1.418, 5.79, 24.727], [0.719, 1.582, 20.472], [6.661, 2.94, 22.722], [1.309, 5.603, 16.385], [4.436, 3.584, 19.876], [4.741, 2.273, 15.669], [1.751, 6.912, 19.988], [0.191, 4.38, 17.327], [8.437, 9.344, 15.092], [8.253, 8.082, 17.985], [3.253, 2.967, 14.159], [2.193, 7.337, 17.625], [4.844, 4.48, 15.82], [1.246, 4.14, 18.763], [2.568, 7.18, 12.048], [3.164, 5.393, 14.581], [8.833, 1.55, 17.093], [10.354, 6.674, 15.11], [6.709, 9.199, 19.216], [5.253, 1.965, 17.713], [8.414, 9.612, 21.182], [4.383, 9.669, 13.129], [0.389, 0.586, 17.497], [8.111, 9.97, 16.81], [1.113, 8.438, 16.158]]}, "structure_after_r2SCAN": {"cell_angstrom": [10.5, 10.5, 30.0], "elements": "O O Si O Si Si Si O O O O Si O O O O O O O Si O Si O Si O Si Si O O Si O Si O O O O O Si O O Si O Si Si O O Si O O O O Si Si O O O Si O Si O O O O O O O O Si O Si Si O Hf O O Hf O Hf O O Hf O Hf O O O O O Hf Hf O O Hf O O O O Hf O O Hf O O O O O O O Hf Hf O O O O Hf O Hf O Hf Hf O O Hf Hf Hf O O Hf O O Hf O Hf O O O O Hf O Hf O O O O O Ho O Ti Ti Ho O Ho O O O Ho Ho Ho O O O O O O O", "tags": "011100011011011010010101011011011011110001000101111110110001100010011101221111111222212112211211212112111122122121222221122211212222211122112121111111111111111111111", "positions_angstrom": [[1.367, 3.552, 9.299], [1.16, 5.744, 13.526], [6.846, 4.928, 9.858], [4.762, 6.504, 13.454], [2.68, 0.043, 7.504], [1.785, 3.06, 7.803], [7.221, 2.867, 6.188], [10.185, 8.736, 14.16], [9.142, 9.633, 11.355], [1.906, 1.447, 7.736], [6.564, 10.347, 11.661], [2.919, 8.735, 12.316], [5.672, 4.278, 8.891], [1.271, 0.224, 15.008], [6.811, 4.918, 13.483], [3.459, 10.0, 8.85], [4.417, 4.214, 12.418], [0.466, 3.497, 6.878], [2.461, 7.602, 8.829], [5.344, 2.125, 19.278], [6.526, 1.433, 5.786], [1.15, 9.123, 14.781], [8.234, 2.994, 7.54], [7.85, 10.349, 10.651], [9.153, 5.465, 6.81], [5.584, 5.399, 12.55], [8.552, 2.647, 11.272], [6.089, 9.77, 7.02], [8.318, 1.354, 10.358], [5.32, 0.261, 12.585], [8.081, 5.749, 9.128], [0.164, 9.043, 11.178], [10.117, 3.016, 11.278], [5.876, 3.805, 6.4], [7.169, 2.615, 15.364], [10.514, 7.479, 11.646], [6.069, 5.792, 11.036], [1.039, 3.637, 10.847], [10.291, 7.312, 8.123], [7.688, 7.738, 7.598], [4.943, 3.433, 7.711], [0.52, 2.513, 16.263], [8.811, 6.591, 7.931], [9.366, 3.856, 6.658], [3.839, 0.305, 6.356], [3.883, 8.801, 10.944], [5.399, 0.698, 6.753], [2.215, 2.932, 11.695], [8.07, 2.324, 12.793], [6.005, 0.995, 13.925], [1.513, 9.612, 11.931], [1.177, 6.41, 12.041], [7.551, 1.615, 14.124], [5.242, 8.067, 8.81], [7.603, 3.786, 10.693], [0.995, 5.221, 11.009], [3.756, 8.474, 9.382], [8.5, 3.417, 5.268], [6.584, 8.789, 8.188], [4.391, 1.485, 12.022], [2.892, 1.094, 16.852], [1.533, 9.385, 7.207], [3.312, 3.668, 7.501], [7.314, 9.8, 9.237], [2.452, 8.522, 13.986], [0.505, 9.265, 9.6], [5.182, 1.82, 7.943], [1.342, 1.1, 16.38], [8.621, 0.604, 14.74], [3.57, 2.797, 12.543], [1.046, 8.33, 8.386], [6.844, 8.774, 14.284], [8.364, 9.245, 23.132], [4.866, 0.181, 24.659], [6.829, 4.348, 17.391], [0.372, 10.169, 19.384], [1.146, 8.901, 21.002], [7.287, 4.729, 15.429], [10.075, 8.28, 18.966], [4.89, 8.892, 21.07], [10.446, 3.021, 20.272], [10.111, 5.113, 22.851], [1.359, 3.994, 23.136], [3.114, -0.143, 22.848], [3.112, 5.104, 22.841], [9.48, 5.652, 18.232], [10.114, -0.138, 22.84], [9.217, 4.668, 15.638], [5.144, 5.668, 17.312], [6.614, 6.58, 24.233], [1.362, 0.179, 24.66], [6.276, 6.636, 15.932], [5.065, 8.087, 14.904], [1.359, 2.621, 24.61], [6.908, 2.261, 19.634], [9.289, 3.111, 18.371], [4.858, 2.623, 24.614], [7.986, 4.67, 19.122], [3.111, 2.579, 22.654], [2.346, 9.693, 18.942], [4.106, 10.17, 18.022], [8.361, 5.433, 24.666], [4.035, 8.057, 18.551], [1.369, 4.152, 21.089], [3.399, 5.294, 18.196], [8.656, 7.431, 15.843], [10.112, 7.836, 22.653], [6.612, 7.834, 22.65], [6.23, 7.41, 20.54], [10.113, 6.583, 24.238], [4.863, 5.431, 24.655], [4.357, 6.327, 20.636], [10.114, 2.586, 22.652], [8.294, 6.646, 20.427], [3.114, 6.578, 24.229], [3.113, 7.83, 22.645], [10.114, 1.329, 24.234], [6.614, -0.138, 22.842], [6.614, 1.327, 24.238], [7.226, 0.082, 20.15], [8.832, 0.422, 19.08], [8.364, 0.18, 24.66], [1.363, 9.244, 23.132], [3.113, 1.328, 24.238], [3.016, 4.807, 20.045], [6.47, 6.223, 18.858], [8.362, 7.875, 24.606], [3.104, 8.155, 20.451], [4.862, 7.872, 24.603], [8.365, 2.621, 24.608], [4.862, 3.99, 23.135], [6.614, 5.109, 22.844], [8.363, 3.996, 23.138], [5.042, 0.558, 19.753], [3.744, 6.774, 16.011], [8.721, 3.962, 20.873], [1.365, 7.873, 24.604], [4.864, 9.244, 23.132], [4.743, 9.558, 16.245], [10.229, 7.243, 20.628], [1.365, 5.432, 24.662], [0.69, 1.266, 20.406], [6.608, 2.582, 22.657], [1.289, 5.379, 16.366], [4.414, 3.315, 19.892], [4.716, 2.092, 15.65], [1.7, 6.616, 19.911], [0.16, 4.141, 17.289], [8.421, 9.103, 15.062], [8.19, 7.778, 17.922], [3.248, 2.802, 14.132], [2.187, 7.082, 17.589], [4.812, 4.263, 15.795], [1.22, 3.845, 18.705], [2.594, 7.132, 11.941], [3.162, 5.187, 14.573], [8.825, 1.292, 17.052], [10.373, 6.46, 15.105], [6.689, 8.908, 19.158], [5.174, 1.759, 17.688], [8.383, 9.306, 21.104], [4.374, 9.544, 13.14], [0.35, 0.353, 17.448], [8.13, 9.698, 16.784], [1.112, 8.211, 16.132]]}, "notes_on_the_results": {"known_limit": "Where our DFT code holds a lanthanide's 4f shell in the core, it uses pslibrary's PAW files with an added f projector. That projector was set by agreement with VASP, so a repeat in VASP isn't wholly independent. "}, "run_times": ["melt and quench of 2 cells with the learned potential PET-MAD, 64 runs (165 atoms): 2,099 to 6,058 s each on 4 vCPUs (AMD EPYC, Intel Xeon).", "r²SCAN relaxation in our DFT code, 128 runs (165 atoms): 140 to 911 s each on 16 vCPUs (AMD EPYC, Intel Xeon).", "HSE06 single point in our DFT code, 4 runs (165 atoms): 481 to 736 s each on 16 vCPUs (AMD EPYC)."]}